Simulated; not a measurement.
{"material": "amorphous Si₆₆B₃₄ oxynitride with 13% N", "nominal_atomic_percent": {"B": 12.51, "N": 8.22, "O": 54.99, "Si": 24.28}, "how_its_cells_were_made": "The learned potential PET-MAD-S 1.6 cooled 6 melts of about 100 atoms (starting temperature 4100 to 4500 K) at 110 to 120 K/ps, with its pressure corrected to DFT's, to 45% of their starting temperature, and then to 300 K in a few ps. VASP, in r²SCAN+rVV10 without spin, then relaxed each glass's atoms and volume at 0 K. Springs kept the hot anions from pairing. So fast a quench leaves more disorder than a real glass has, and the composition may really crystallise or unmix.", "caution": "Some of these results are doubtful; see the notes after them.", "cell": "Number 6 of 6. One cell's values scatter about the glass's.", "atoms_in_the_cell": {"B": 14, "N": 8, "O": 57, "Si": 24}, "structure": {"method": "A learned potential's quench, last relaxed in r²SCAN+rVV10 by our DFT code.", "cubic_cell_side_angstrom": 11.343, "positions_angstrom": {"B": [[0.48, 0.67, 1.34], [8.87, 2.18, 4.72], [5.99, 3.62, 0.38], [5.91, 9.02, 3.77], [1.84, 4.0, 5.58], [7.8, 10.49, 0.28], [7.96, 0.21, 3.56], [3.39, 3.77, 0.24], [6.35, 6.02, 11.06], [2.56, 6.98, 8.7], [5.5, 0.49, 2.65], [1.86, 7.96, 3.16], [9.39, 9.94, 1.98], [9.65, 6.36, 4.31]], "N": [[9.57, 7.75, 4.67], [3.71, 7.29, 9.51], [0.07, 4.17, 9.17], [4.27, 0.92, 2.2], [6.62, 0.36, 3.24], [2.2, 4.55, 4.37], [8.63, 0.74, 4.76], [5.3, 8.32, 2.62]], "O": [[2.95, 10.38, 3.74], [10.31, 10.29, 9.44], [6.51, 4.95, 0.48], [8.61, 5.52, 4.57], [0.75, 4.42, 6.36], [0.2, 8.78, 11.2], [2.13, 5.68, 8.62], [3.0, 7.67, 3.84], [6.85, 4.94, 6.32], [9.59, 5.11, 6.93], [1.3, 5.16, 1.94], [5.09, 6.56, 7.31], [8.73, 10.9, 2.59], [7.27, 8.88, 3.93], [5.26, 6.5, 4.65], [5.87, 3.11, 1.77], [1.06, 10.47, 7.82], [2.57, 2.87, 6.1], [7.21, 7.48, 6.17], [9.58, 2.71, 3.68], [0.86, 8.32, 3.99], [1.13, 6.39, 10.8], [9.15, 9.82, 0.53], [3.9, 5.75, 2.47], [10.69, 6.7, 1.27], [10.11, 0.17, 7.11], [0.18, 1.23, 9.16], [10.25, 2.77, 7.57], [3.32, 9.95, 9.06], [0.01, 1.78, 1.94], [5.19, 9.6, 4.79], [7.83, 0.29, 10.96], [4.61, 3.67, 11.1], [11.08, 0.06, 0.36], [6.81, 2.73, 10.92], [5.72, 8.57, 9.11], [6.34, 7.28, 0.3], [3.22, 3.47, 1.74], [9.34, 2.35, 10.1], [4.45, 9.15, 0.08], [6.81, 9.79, 0.82], [10.75, 5.84, 3.7], [1.9, 7.97, 8.0], [6.2, 5.95, 9.68], [8.45, 9.75, 6.13], [10.25, 4.14, 1.63], [8.76, 2.03, 1.28], [3.11, 9.68, 6.38], [1.67, 0.1, 1.66], [8.41, 3.03, 5.66], [10.35, 9.16, 2.46], [4.02, 0.64, 5.51], [2.25, 4.04, 10.89], [1.72, 7.85, 1.78], [2.24, 1.54, 3.83], [4.48, 2.84, 4.07], [10.65, 10.25, 4.86]], "Si": [[11.06, 5.41, 2.18], [1.38, 5.03, 9.91], [3.34, 2.04, 4.96], [0.65, 7.42, 0.61], [2.74, 0.36, 2.84], [10.72, 8.86, 4.05], [10.63, 10.05, 10.98], [8.39, 4.63, 5.91], [5.28, 6.98, 8.85], [8.1, 8.45, 5.27], [4.26, 8.89, 9.84], [10.62, 2.6, 9.15], [3.82, 10.4, 5.14], [11.1, 11.23, 8.35], [9.97, 2.64, 2.13], [5.71, 8.58, 0.98], [4.4, 7.01, 3.36], [8.15, 1.92, 11.13], [2.59, 4.79, 2.85], [10.92, 4.25, 7.42], [9.46, 10.96, 5.75], [2.36, 9.52, 7.8], [6.07, 6.34, 6.05], [4.55, 2.65, 2.47]]}}, "density": {"method": "The volume that VASP's r²SCAN+rVV10 gave after the learned potential's quench.", "known_error": "It was 4% from the measured density (root mean square) in 45 oxide glasses and dense films.", "g_per_cm3": 2.1}, "thermal_conductivity": {"method": "Calculated by the harmonic theory of Allen and Feldman, in r²SCAN+rVV10 without spin, by our plane-wave PAW DFT code. That relaxed the cell's atoms again at its volume, to 0.003 eV/Å, and found its force constants by perturbation theory, at 500 eV and Γ. They were interpolated to 4×4×4 wavevectors, with the long-ranged forces of the Born charges. A mode's diffusivity sums its couplings to the others by the heat flux, and we gave that sum's delta function a Gaussian's standard deviation of 1.7 meV, which is four spacings of the lower half of the modes. The modes have Bose–Einstein statistics, and the structure is frozen at every temperature. Anharmonicity, the long free paths of sound waves, any electrons' heat and a film's interfaces are left out.", "known_error": "It usually reads low, and it failed its check on films. For about 55 bulk oxide glasses at room temperature, it gave a median 0.8 of the measured value, and 0.65 to 1.1 for eight in ten. About a quarter of those were measured as diffusivities, which we multiplied by our own heat capacities. For 19 oxide and nitride films the median was 0.8 too, but that range was 0.5 to 1.6, and it predicted the changes between one laboratory's films no better than assuming none. In–Zn and In–Ga–Zn oxides read 0.45 to 0.75, and no oxide of Hf or Zr could be checked. Other temperatures are nearly unchecked, and the cold values can be much lower still, as Si₃N₄'s was at 100 K.", "at_300_k_w_per_m_k": 0.825, "along_x_y_and_z_at_300_k_w_per_m_k": [0.838, 0.872, 0.767], "by_temperature_w_per_m_k": {"100 K": 0.388, "150 K": 0.553, "200 K": 0.672, "250 K": 0.759, "300 K": 0.825, "400 K": 0.917, "500 K": 0.976, "600 K": 1.01}}, "dielectric_response": {"method": "Perturbation theory in r²SCAN+rVV10 by our DFT code, on a shifted 2×2×2 mesh, with the ions' part from the harmonic modes at Γ. One soft mode can dominate that part in a cell.", "known_error": "These weren't themselves checked against measurements. In 356 oxide cells both constants were a median 2% above those of a method in VASP, whose static constant erred by about 25% against measured oxides. That one was 1.6 to 1.8 times too high for five of nine films with much La or Zr, and only 0.4 to 0.6 of the four highest measured constants, those of Nb₂O₅, SrTa₂O₆, LaLuO₃ and a bismuth borate.", "electronic_dielectric_constant": 2.27, "static_dielectric_constant": 4.01, "mean_born_charges_e": {"B": 2.24, "N": -1.9, "O": -1.63, "Si": 3.19}}, "notes_on_the_results": {"caution": ["In this cell, as last relaxed in r²SCAN+rVV10 by our DFT code, boron has only two neighbours within 2 Å at 1 of 14 sites. The learned potential's fast quench often leaves such atoms, which a real glass needn't have. In r²SCAN+rVV10, cells with them typically have a harmonic mode at 1,800 to 2,100 cm⁻¹, which cells without them lack."]}, "run_times": ["r²SCAN+rVV10 relaxation, perturbation theory with a field and Allen–Feldman sums in our DFT code (103 atoms): 419 s on 16 vCPUs (AMD EPYC)."]}